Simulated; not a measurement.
{"formula": "Sc2MnIn", "space_group": "P4/mmm", "property": "magnetocrystalline anisotropy and orbital moments", "method": {"name": "r²SCAN with spin–orbit coupling, in the projected form, by second variation, summed by tetrahedra", "program": "dft", "known_error": "On 20 ferromagnetic metals in our tests, given their measured structures and orders, it had the measured easy direction for 16 and the anisotropy constant within a factor of two for 10, but another order can reverse its sign. r²SCAN has no unique form for spins that can tilt. On 60 random magnets with small cells, in the DFT code but with smearing, older PAW data and coarser k-meshes, the spin–orbit part in its multicollinear form, which we trust less, differed from the projected form's by a median of 21%, and had the other sign for 6. In the projected form, second variation came within 10% of self-consistent runs for 56 of the 58 of those that had both."}, "notes": ["The anisotropy field is 2K/M, the magnetic hardness is √(K/μ₀M²), and the bound on the energy product is for a coercivity as large as that field.", "The anisotropy is for 0 K, and includes the dipolar energy. We haven't tested the orbital moments against measurements.", "The remaining notes are on the crystal's structure and ground state.", "r²SCAN can give a metal moments that are too large, or that the real one lacks, and can choose the wrong order."], "caution": "The crystal's structure or ground state is in some doubt; see the notes after the results.", "values": {"anisotropy_constant_MJ_per_m3": 0.1, "anisotropy_energy_meV_per_magnetic_atom": 0.055, "easy_axis": "c", "direction_is_clear_of_the_k_point_error": true, "anisotropy_field_T": 0.63, "magnetic_hardness_parameter": 0.87, "bound_on_the_energy_product_kJ_per_m3": 35, "spin_magnetisation_T": 0.42, "orbital_moments_μB": {"spins along c": {"Mn": 0.01, "In": -0.002}, "spins along a": {"Mn": 0.011, "In": -0.004}}}, "structure": {"cell": {"a": 3.425, "c": 7.129}, "sites": [["Sc", "2g", 0, 0, 0.2303], ["Mn", "1c", 0.5, 0.5, 0], ["In", "1d", 0.5, 0.5, 0.5]], "relaxed_in": "r²SCAN", "starting_structure": "a calculated one from the Alexandria database"}, "ground_state": {"method": "r²SCAN", "program": "dft", "energy_above_hull_meV_per_atom": 35, "magnetic_order": "ferromagnetic", "kind_of_order_is_decided_in_this_method": false}, "notes_on_the_results": {"notes": ["Spin–orbit coupling is added to the collinear state by second variation. In r²SCAN the spin moments within atomic spheres are Sc −0.30, Mn 3.94 μB. The magnetic atoms are taken to be those of Mn.", "The easy axis is c. Spins at right angles to it, along a, cost 0.055 meV per magnetic atom more, so K = 0.105 MJ/m³, to within about 0.024 from the k-points and how they are summed.", "In meV per magnetic atom, the energy along a less that along c is made of +0.120 from spin–orbit coupling in second variation with smearing, +0.002 from removing the smearing and −0.067 from the dipolar fields between the atoms (without a sample's shape). Half the change in each element's spin–orbit energy is Sc −0.009, Mn +0.097, In +0.031. That splits what two elements cause together equally between them, and would add up to the first part if second order were exact.", "Orbital moments are means over a site's atoms, projected on orthogonalised (Löwdin) atomic orbitals, in second variation, and positive where parallel to the atom's spin.", "The dipolar part is summed over the spin density of the run without spin–orbit coupling. It leaves out each atom's field on itself, taking an atom to be all the points that lie nearest to it. With touching spheres as the atoms, it would be −0.064 meV per magnetic atom, in place of −0.067.", "In its projected form, r²SCAN sees the spin density only along the direction that is being tested, so a tilt of the spins away from that direction has no exchange field.", "The finest k-mesh has 3,456 points. The directions' energies are summed on it by tetrahedra, which have no smearing but converge more slowly with the k-mesh. The density, the spin and orbital moments and the elements' shares have a Gaussian smearing of 0.1 eV. The PAW data and the cutoff, of 528 eV, are the defaults of the DFT code.", "The remaining notes are on the crystal's structure and ground state.", "The magnetic order is undecided, since the lowest states are too close to rank with confidence."]}, "run_times": {"this_property": ["r²SCAN single point (4 atoms, 432 k-points, spin-polarised): 8 s on 4 vCPUs (Intel Xeon).", "NumPy and SciPy, dipolar sum over the spin density: 1 s on 4 vCPUs (Intel Xeon).", "r²SCAN single point with force-theorem magnetic anisotropy, continued from the converged state (4 atoms, 432 k-points, 3,456-point k-mesh for the non-self-consistent bands, spin-polarised): 45 s on 4 vCPUs (Intel Xeon).", "Together these used 3.6 vCPU-minutes."]}}